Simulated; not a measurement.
{"formula": "BaAu6Zn12", "space_group": "R-3m", "property": "orbital make-up of the electronic states", "method": {"name": "r²SCAN, with Löwdin's projections of the states", "program": "our DFT code", "known_error": "In our tests on 61 crystals, our DFT code and VASP agreed within 0.05 eV on a centre and 1 point on a share nine times in ten, but another choice of orbitals often changes a share by 10 to 60% of itself, and typically moves a centre by 0.1 eV, or by 0.3 for an early metal's d and 0.7 for a metal's p."}, "notes": ["Our DFT code projects the states on free atoms' orbitals, made orthogonal by Löwdin's method, and our own script averages over energy, so counts and shares are approximate.", "A shell's centre is the mean energy of the middle 80% of its filled states, over all its element's atoms, and its marks are the means around their 10% and 90% points. Its count includes its share of the bonds, so a formally empty shell has one too.", "In our tests against measurement (in arXiv:1505.05245 and arXiv:2007.11150), r²SCAN put the d states of Zn and Cd 1.6 to 3.2 eV too high.", "Energies are from the Fermi level, and states are counted down to −12 eV, or −17 for Ba 5p and Zn 3d. A shell may have gaps between its marks, so its centre is a mean and needn't be a level. Weight in a distant band can pull a mark far out, and the centre too.", "Densities of states are of both spins, and are converged to about 5%, except beside narrow peaks and in dips. Those at the Fermi level are averaged over about 0.1 eV, so beside a steep edge they take in its tail.", "The empty d shell of Ba is projected on for the shares, and not for the counts.", "The d shell of Ba is wide enough to take in part of the neighbours' states, so its weight at the Fermi level can be too high.", "These states are calculated without spin–orbit coupling, which would split Au 5d and Ba 5p."], "caution": "Some of these results are doubtful; see the notes after them.", "values": {"filled_shells": {"Ba 5p": {"electrons_per_atom": 6.0, "centre_eV": -13.94, "lower_mark_eV": -14.0, "upper_mark_eV": -13.9}, "Au 5d": {"electrons_per_atom": 9.8, "centre_eV": -5.13, "lower_mark_eV": -7.1, "upper_mark_eV": -4.0}, "Zn 3d": {"electrons_per_atom": 10.0, "centre_eV": -7.55, "lower_mark_eV": -8.0, "upper_mark_eV": -6.7}}, "states_at_the_fermi_level_per_eV_per_atom": 0.27, "mean_states_per_eV_per_atom_in_ranges_from_the_fermi_level": {"−1.5 to 0 eV": 0.31, "−0.3 to 0 eV": 0.29, "0 to 0.3 eV": 0.24, "0 to 1.5 eV": 0.25}, "shares_at_the_fermi_level_percent": {"Ba 5d": 15, "Au 5d": 5, "Zn 3d": 1, "the rest": 79}, "states_at_the_fermi_level_per_eV_per_atom_of_its_element": {"Ba 5d": 0.78, "Au 5d": 0.041, "Zn 3d": 0.005}}, "structure": {"cell": {"a": 11.46, "c": 9.061}, "sites": [["Ba", "3a", 0, 0, 0], ["Au", "18h", 0.1398, 0.8602, 0.5861], ["Zn", "18g", 0.3887, 0, 0.5], ["Zn", "18h", 0.0955, 0.9045, 0.309]], "relaxed_in": "r²SCAN", "starting_structure": "a calculated one from the Alexandria database"}, "ground_state": {"method": "r²SCAN", "program": "our DFT code", "energy_above_hull_meV_per_atom": 45, "magnetic_order": "none"}, "notes_on_the_results": {"notes": ["Within 1.5 eV of the Fermi level the density of states, per eV and atom and averaged over about 0.1 eV, is highest (0.38) at +1.45 eV. Within 1.5 eV of the Fermi level it is lowest (0.17) at +0.75 eV.", "The rest of the states lies in shells that aren't named, such as most elements' outer s, or in no orbital, as between the atoms. At the Fermi level it is so large that the named shells are a poor description. Most metals' empty p shells aren't projected on, so their neighbours' counts and shares take in part of that weight."]}, "run_times": {"this_property": ["Our DFT code, r²SCAN single point with density of states, 2 runs (19 atoms, 6×6×6 k-mesh, 10×10×10 k-mesh for the density of states): 51 to 90 s each on 16 vCPUs.", "Of these, the runs added for the analysis of the shells (methods run: r²SCAN) used 24 vCPU-minutes.", "Of these, the runs added for the analysis of the Fermi level (methods run: r²SCAN) used 14 vCPU-minutes.", "A calculation may also rest on runs that weren't added for it."]}}